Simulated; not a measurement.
{"series": "Crystals in P6_3/mmc with 2+6 Mg and 4 X in the primitive cell: Hall coefficients", "what_changes": "the element X, and at times its site or the structure's type", "about": "These values are gathered from the members' own records, and the series may have further members that aren't given here. A pair of members is compared in the methods that have both. The methods disagree on it if two put it in opposite orders, each by more than any stated margin, and it's otherwise too close to tell if one is within that margin. Signs are counted likewise. A percentage is null where the mean size is within the margin. Agreement between methods doesn't show that they're right.", "quantities": [{"quantity": "the mean weak-field Hall coefficient at 295 K, for equal mean free paths, in 1e-10 m³/C", "methods_and_checks": ["Plane-wave PAW DFT, on perfect crystals at zero pressure, some of which may really be disordered, or stable only at another pressure or temperature. The main method is r²SCAN. Every method takes the main one's 0 K lattice. The transport is semiclassical, and the scattering isn't calculated: all states are assumed to have equal paths. The mean is a third of the Hall tensor's trace, and is negative for electrons. Our Hall coefficients missed their lab check, which was fixed beforehand for equal paths. In 15 nonmagnetic compounds at room temperature, two of them silicides and none an aluminide, the main method's differed from the measured ones by a median 59%, with one sign wrong, and 5 of 14 elements' signs were wrong too. For equal times the compounds' differed by 57%, with no sign wrong. With the phonons' own scattering they differed by 39%, with no sign wrong, in the 14 that gave a value. Most of the measurements are of films or were read off figures, and three doubtful ones were left out. Other studies of three of our worst misses, which we looked for only afterwards, differ from those used by up to tenfold and lie nearer to ours, so these figures may overstate our errors up to twofold."], "members": [{"member": "CaMg2 (P6_3/mmc)", "note": "In HSE06 the program warned of a possible lower state, with a gap or unpaired spins, though true metals can get that warning too. None was searched for. In r²SCAN its bands' parts of the mean Hall coefficient for equal paths nearly cancel, so unequal scattering could change even its sign.", "r²SCAN": 3.07, "PBEsol": 2.14, "LAK": 3.65, "HSE06": 3.1}, {"member": "SrMg2 (P6_3/mmc)", "note": "In HSE06 the program warned of a possible lower state, with a gap or unpaired spins, though true metals can get that warning too. None was searched for.", "r²SCAN": 7.68, "PBEsol": 7.5, "LAK": 7.95, "HSE06": 8.19, "r²SCAN with spin–orbit coupling": 7.75}, {"member": "BaMg2 (P6_3/mmc)", "note": "In HSE06 the program warned of a possible lower state, with a gap or unpaired spins, though true metals can get that warning too. None was searched for. In r²SCAN its ρλ differs 3-fold between directions, so a polycrystal's Hall coefficient can lie far from this mean.", "r²SCAN": 6.73, "PBEsol": 6.37, "LAK": 6.68, "HSE06": 7.0, "r²SCAN with spin–orbit coupling": 6.7}], "agreement": {"margin": 0.05, "all methods": {"on_each_member's_sign": {"agree": 3, "disagree": 0}, "on_each_pair's_order": {"agree": 3, "disagree": 0}}, "PBEsol against r²SCAN": {"on_each_member's_sign": {"agree": 3, "disagree": 0}, "on_each_pair's_order": {"agree": 3, "disagree": 0}, "mean_difference": -0.49, "mean_absolute_difference_as_percent_of_the_mean_size": 8.4, "mean_absolute_difference_in_changes_between_members_as_percent_of_their_mean_size": 16.3}, "LAK against r²SCAN": {"on_each_member's_sign": {"agree": 3, "disagree": 0}, "on_each_pair's_order": {"agree": 3, "disagree": 0}, "mean_difference": 0.267, "mean_absolute_difference_as_percent_of_the_mean_size": 5.1, "mean_absolute_difference_in_changes_between_members_as_percent_of_their_mean_size": 13.7}, "HSE06 against r²SCAN": {"on_each_member's_sign": {"agree": 3, "disagree": 0}, "on_each_pair's_order": {"agree": 3, "disagree": 0}, "mean_difference": 0.27, "mean_absolute_difference_as_percent_of_the_mean_size": 4.6, "mean_absolute_difference_in_changes_between_members_as_percent_of_their_mean_size": 10.4}, "r²SCAN with spin–orbit coupling against r²SCAN": {"on_each_member's_sign": {"agree": 2, "disagree": 0}, "on_each_pair's_order": {"agree": 1, "disagree": 0}, "mean_difference": 0.02, "mean_absolute_difference_as_percent_of_the_mean_size": 0.7, "mean_absolute_difference_in_changes_between_members_as_percent_of_their_mean_size": 10.5}}}, {"quantity": "the mean weak-field Hall coefficient at 295 K, for equal relaxation times, in 1e-10 m³/C", "methods_and_checks": ["Plane-wave PAW DFT, on perfect crystals at zero pressure, some of which may really be disordered, or stable only at another pressure or temperature. The main method is r²SCAN. Every method takes the main one's 0 K lattice. The transport is semiclassical, and the scattering isn't calculated: all states are assumed to have equal times. The mean is a third of the Hall tensor's trace, and is negative for electrons. Our Hall coefficients missed their lab check, which was fixed beforehand for equal paths. In 15 nonmagnetic compounds at room temperature, two of them silicides and none an aluminide, the main method's differed from the measured ones by a median 59%, with one sign wrong, and 5 of 14 elements' signs were wrong too. For equal times the compounds' differed by 57%, with no sign wrong. With the phonons' own scattering they differed by 39%, with no sign wrong, in the 14 that gave a value. Most of the measurements are of films or were read off figures, and three doubtful ones were left out. Other studies of three of our worst misses, which we looked for only afterwards, differ from those used by up to tenfold and lie nearer to ours, so these figures may overstate our errors up to twofold."], "members": [{"member": "CaMg2 (P6_3/mmc)", "note": "In HSE06 the program warned of a possible lower state, with a gap or unpaired spins, though true metals can get that warning too. None was searched for. In r²SCAN its bands' parts of the mean Hall coefficient for equal paths nearly cancel, so unequal scattering could change even its sign.", "r²SCAN": 2.35, "PBEsol": 1.36, "LAK": 3.14, "HSE06": 2.6}, {"member": "SrMg2 (P6_3/mmc)", "note": "In HSE06 the program warned of a possible lower state, with a gap or unpaired spins, though true metals can get that warning too. None was searched for.", "r²SCAN": 7.02, "PBEsol": 7.55, "LAK": 6.66, "HSE06": 7.06, "r²SCAN with spin–orbit coupling": 7.0}, {"member": "BaMg2 (P6_3/mmc)", "note": "In HSE06 the program warned of a possible lower state, with a gap or unpaired spins, though true metals can get that warning too. None was searched for. In r²SCAN its ρλ differs 3-fold between directions, so a polycrystal's Hall coefficient can lie far from this mean.", "r²SCAN": 5.18, "PBEsol": 5.3, "LAK": 5.21, "HSE06": 5.65, "r²SCAN with spin–orbit coupling": 5.25}], "agreement": {"margin": 0.05, "all methods": {"on_each_member's_sign": {"agree": 3, "disagree": 0}, "on_each_pair's_order": {"agree": 3, "disagree": 0}}, "PBEsol against r²SCAN": {"on_each_member's_sign": {"agree": 3, "disagree": 0}, "on_each_pair's_order": {"agree": 3, "disagree": 0}, "mean_difference": -0.113, "mean_absolute_difference_as_percent_of_the_mean_size": 11.3, "mean_absolute_difference_in_changes_between_members_as_percent_of_their_mean_size": 32.5}, "LAK against r²SCAN": {"on_each_member's_sign": {"agree": 3, "disagree": 0}, "on_each_pair's_order": {"agree": 3, "disagree": 0}, "mean_difference": 0.153, "mean_absolute_difference_as_percent_of_the_mean_size": 8.1, "mean_absolute_difference_in_changes_between_members_as_percent_of_their_mean_size": 24.6}, "HSE06 against r²SCAN": {"on_each_member's_sign": {"agree": 3, "disagree": 0}, "on_each_pair's_order": {"agree": 3, "disagree": 0}, "mean_difference": 0.253, "mean_absolute_difference_as_percent_of_the_mean_size": 5.2, "mean_absolute_difference_in_changes_between_members_as_percent_of_their_mean_size": 9.2}, "r²SCAN with spin–orbit coupling against r²SCAN": {"on_each_member's_sign": {"agree": 2, "disagree": 0}, "on_each_pair's_order": {"agree": 1, "disagree": 0}, "mean_difference": 0.025, "mean_absolute_difference_as_percent_of_the_mean_size": 0.7, "mean_absolute_difference_in_changes_between_members_as_percent_of_their_mean_size": 4.9}}}, {"quantity": "the transverse magnetoresistance at 295 K, in 10 T and for a path of 10 nm, in %", "methods_and_checks": ["Plane-wave PAW DFT, on perfect crystals at zero pressure, some of which may really be disordered, or stable only at another pressure or temperature. The main method is r²SCAN. Every method takes the main one's 0 K lattice. The transport is semiclassical, and the scattering isn't calculated: all states are assumed to have equal paths. It's a mean over three axes at right angles, and has no lab check."], "members": [{"member": "CaMg2 (P6_3/mmc)", "note": "In HSE06 the program warned of a possible lower state, with a gap or unpaired spins, though true metals can get that warning too. None was searched for.", "r²SCAN": 6.3, "PBEsol": 7.0, "LAK": 6.1, "HSE06": 6.5}, {"member": "SrMg2 (P6_3/mmc)", "note": "In HSE06 the program warned of a possible lower state, with a gap or unpaired spins, though true metals can get that warning too. None was searched for.", "r²SCAN": 5.5, "PBEsol": 5.9, "LAK": 5.2, "HSE06": 5.6, "r²SCAN with spin–orbit coupling": 6.0}, {"member": "BaMg2 (P6_3/mmc)", "note": "In HSE06 the program warned of a possible lower state, with a gap or unpaired spins, though true metals can get that warning too. None was searched for.", "r²SCAN": 3.0, "PBEsol": 3.6, "LAK": 2.8, "HSE06": 2.9, "r²SCAN with spin–orbit coupling": 4.7}], "agreement": {"margin": 0.01, "all methods": {"on_each_member's_sign": {"agree": 3, "disagree": 0}, "on_each_pair's_order": {"agree": 3, "disagree": 0}}, "PBEsol against r²SCAN": {"on_each_member's_sign": {"agree": 3, "disagree": 0}, "on_each_pair's_order": {"agree": 3, "disagree": 0}, "mean_difference": 0.567, "mean_absolute_difference_as_percent_of_the_mean_size": 11.5, "mean_absolute_difference_in_changes_between_members_as_percent_of_their_mean_size": 9.1}, "LAK against r²SCAN": {"on_each_member's_sign": {"agree": 3, "disagree": 0}, "on_each_pair's_order": {"agree": 3, "disagree": 0}, "mean_difference": -0.233, "mean_absolute_difference_as_percent_of_the_mean_size": 4.7, "mean_absolute_difference_in_changes_between_members_as_percent_of_their_mean_size": 3.0}, "HSE06 against r²SCAN": {"on_each_member's_sign": {"agree": 3, "disagree": 0}, "on_each_pair's_order": {"agree": 3, "disagree": 0}, "mean_difference": 0.0667, "mean_absolute_difference_as_percent_of_the_mean_size": 2.7, "mean_absolute_difference_in_changes_between_members_as_percent_of_their_mean_size": 9.1}, "r²SCAN with spin–orbit coupling against r²SCAN": {"on_each_member's_sign": {"agree": 2, "disagree": 0}, "on_each_pair's_order": {"agree": 1, "disagree": 0}, "mean_difference": 1.1, "mean_absolute_difference_as_percent_of_the_mean_size": 25.9, "mean_absolute_difference_in_changes_between_members_as_percent_of_their_mean_size": 48.0}}}]}